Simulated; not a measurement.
{"what": "The passage of one Ga atom through monolayer 1H-MoTe₂ with one Te vacancy in the upper face.", "series": ["Metals through monolayer 1H-MoTe₂ with one Te vacancy in the upper face (the metal changes)", "Ga through openings in monolayer 1H-MoTe₂ (the opening changes)", "Ga through sheets with one chalcogen vacancy in the upper face (the sheet changes)"], "method": "Plane-wave PAW DFT in our DFT code, with a smooth cutoff about 450 eV, Gaussian smearing of 0.01 eV, a dipole correction and a search for lower electronic states at each minimum and top. Structures, and every value that names no other method, are from r²SCAN+rVV10 on Γ alone, at its own lattice constant. The values of HSE06+rVV10, rev-vdW-DF2, RPBE are single points at those structures, and not their own minima or saddles. HSE06's rVV10 has our DFT code's own fitted damping. RPBE has no dispersion. Each value under energies includes the change that r²SCAN+rVV10 gave on a Γ-centred 3×3 k-mesh. The periodic cell is neutral, with one guest, and the sheet free-standing, with no substrate, metal film or field. Energies are static, with no zero-point or thermal terms, and with collinear spin and no spin–orbit coupling.", "search": "The learned potential PET-MAD-S 1.6 proposed the structures: it dropped the atom on up to ten spots of each face (or of one, where they're alike) and put it at 16 random places in the sheet, all within 2.6 Å of the defect's middle, and relaxed 9 ways through, of which 2 had their minima relaxed in DFT. The minima and tops given here were then relaxed in r²SCAN+rVV10, with every atom free and the cell fixed, the tops by a climbing elastic band. The atom was also dropped into the widest channel in r²SCAN+rVV10 itself. The path is the lowest over all those hops, which may be joined through copies by symmetry. Hops that looked far lower than the highest weren't climbed. No path was tried on which the atom stays behind in place of one of the sheet's, so a lower route may exist.", "lab_check": "The barriers are unchecked, as we found no measured one for a metal's passage through a known opening. Against related measurements, mostly on supported sheets or bulk crystals, r²SCAN+rVV10 missed two of our marks. Taking a top under the free atom's energy plus 0.3 eV as passable, it gave 4 of 5 reported outcomes (3 of them inferred with DFT's help), but not the only one that was blocked, Au at bilayer silica. For K on graphene it gave a binding 46% (0.46 eV) stronger, and a height just over 7% lower, than those on graphite, against marks of 25% and 7%. It met our marks on 6 bond lengths in graphene's holes (1.2% off on average; 4 are EXAFS fits of N-doped carbon powders) and on adatoms' sites and magnetism (5 of 6 right, but not Co's site).", "known_errors": "The search can miss a lower path or minimum. A second one, with other random starts and twice the effort, moved 5 of 58 random cases' barriers by over 0.1 eV: one down by 0.4 eV (53%), and four up by 8 to 14%. Another learned potential led DFT to a barrier over 0.1 eV lower in 2 of 27 (by 4 to 5%), and to such a deeper minimum in 1 of 28 (by 7% of its binding). Cells about twice as large moved 10 barriers by 0.05 eV on average (1.5% of their mean, but 45% of the smallest), and their binding energies by up to 7%, though the cases that depend most on the k-mesh weren't among them. In 4 cases VASP, on the same structures, differed by up to 0.02 eV in the barrier (at most 8%) and up to 0.13 eV in the binding energy (29% of that one).", "definitions": "A minimum counts if the guest has pulled none of the sheet's atoms from its place and lies within 3.4 Å of the defect's axis, or else only where no other was found. A landing is the lowest such one that an atom dropped from that side relaxed into, which can lie within the sheet, or at which the proposed paths stopped at over 2.3 Å from the middle on that side, if the way from there has the same top. A barrier is the path's top over that landing, so it leaves out the energy to get away again afterwards. The binding energy is the free atom's and the empty sheet's, less that of the deepest minimum that counts, which needn't lie on the path. A height is over the sheet's middle plane, as that lies about the atom. The solid metal is α-Ga.", "empty_sheet": {"cell": "Mo21Te41", "unstrained_lattice_constant_A": 3.54, "faces_are_alike": false, "widest_straight_channel_radius_to_the_nuclei_A": 1.93, "cell_moment_muB": {"r²SCAN+rVV10": 0.0, "HSE06+rVV10": 0.0, "rev-vdW-DF2": 0.0, "RPBE": 0.0}, "highest_filled_and_lowest_empty_level_from_the_upper_vacuum_eV": {"r²SCAN+rVV10": [-5.1, -4.12], "HSE06+rVV10": [-5.35, -3.97]}, "about": "This is the lowest form that was found from starts near the plain cut. One whose atoms have hopped to other sites could be lower.", "largest_move_as_the_opening_relaxed_A": 0.22}, "free_atom_moment_muB": {"r²SCAN+rVV10": 1.0, "HSE06+rVV10": 1.0, "rev-vdW-DF2": 1.0, "RPBE": 1.0}, "energies": {"barrier_from_above_eV": {"r²SCAN+rVV10": 3.46, "HSE06+rVV10": 3.7, "rev-vdW-DF2": 3.43, "RPBE": 3.28}, "barrier_from_below_eV": {"r²SCAN+rVV10": 1.79, "HSE06+rVV10": 2.0, "rev-vdW-DF2": 1.91, "RPBE": 2.01}, "binding_energy_eV": {"r²SCAN+rVV10": 3.56, "HSE06+rVV10": 3.91, "rev-vdW-DF2": 3.15, "RPBE": 2.47}, "top_over_the_free_atom_eV": {"r²SCAN+rVV10": -0.1, "HSE06+rVV10": -0.22, "rev-vdW-DF2": 0.27, "RPBE": 0.81}, "deepest_minimum_over_the_solid_metal_eV": {"r²SCAN+rVV10": -0.53}, "top_over_the_solid_metal_eV": {"r²SCAN+rVV10": 2.93}, "deepest_minimum_over_an_adatom_on_the_perfect_sheet_eV": {"r²SCAN+rVV10": -2.17, "HSE06+rVV10": -2.27, "rev-vdW-DF2": -1.92, "RPBE": -1.71}, "top_over_an_adatom_on_the_perfect_sheet_eV": {"r²SCAN+rVV10": 1.28, "HSE06+rVV10": 1.42, "rev-vdW-DF2": 1.51, "RPBE": 1.57}}, "agreement": {"barrier_from_above": "The 4 functionals span 0.42 eV (12% of r²SCAN+rVV10's value), and agree on the sign.", "binding_energy": "The 4 functionals span 1.44 eV (40% of r²SCAN+rVV10's value), and agree on the sign.", "top_over_the_free_atom": "The 4 functionals span 1.03 eV (1030% of r²SCAN+rVV10's value), and differ in sign."}, "rates": {"about": "log₁₀ of the passages a second of an atom at the upper landing, by Arrhenius's law with an assumed, and not calculated, attempt frequency of 10¹³ per second. It leaves out getting away on the far side, and the atom's leaving by easier ways.", "at_100_C": {"r²SCAN+rVV10": -33.7, "HSE06+rVV10": -37.0, "rev-vdW-DF2": -33.3, "RPBE": -31.3, "spread_in_decades": 5.7}, "at_400_C": {"r²SCAN+rVV10": -12.9, "HSE06+rVV10": -14.7, "rev-vdW-DF2": -12.7, "RPBE": -11.6, "spread_in_decades": 3.1}}, "landing_from_above": {"height_A": 1.18, "nearest_neighbours_A": {"Mo": [2.48, 2.56, 2.56]}, "guest_hirshfeld_moment_muB": 0.07, "guest_bader_charge_e": 0.1, "largest_move_of_a_sheet_atom_A": 0.36, "cell_moment_muB": {"r²SCAN+rVV10": 1.0, "HSE06+rVV10": 1.0, "rev-vdW-DF2": 1.0, "RPBE": 1.0}, "highest_filled_and_lowest_empty_level_from_the_upper_vacuum_eV": {"r²SCAN+rVV10": [-5.01, -4.57], "HSE06+rVV10": [-5.25, -4.46]}}, "landing_from_below": {"height_A": -3.74, "nearest_neighbours_A": {"Te": [2.9, 2.9, 2.92]}, "guest_hirshfeld_moment_muB": 0.0, "guest_bader_charge_e": 0.46, "largest_move_of_a_sheet_atom_A": 0.18, "cell_moment_muB": {"r²SCAN+rVV10": 1.0, "HSE06+rVV10": 1.0, "rev-vdW-DF2": 1.0, "RPBE": 1.0}, "highest_filled_and_lowest_empty_level_from_the_upper_vacuum_eV": {"r²SCAN+rVV10": [-4.78, -4.07], "HSE06+rVV10": [-5.24, -3.96]}}, "top_of_the_path": {"height_A": -2.36, "nearest_neighbours_A": {"Te": [2.48, 2.48, 2.56], "Mo": [2.65]}, "guest_hirshfeld_moment_muB": 0.07, "guest_bader_charge_e": 0.37, "sheet_bonds_opened": ["Mo–Te from 2.71 to 3.96 Å"], "largest_move_of_a_sheet_atom_A": 0.8, "cell_moment_muB": {"r²SCAN+rVV10": 1.0, "HSE06+rVV10": 1.0, "rev-vdW-DF2": 1.0, "RPBE": 1.0}, "highest_filled_and_lowest_empty_level_from_the_upper_vacuum_eV": {"r²SCAN+rVV10": [-4.81, -4.37], "HSE06+rVV10": [-5.13, -4.26]}, "energy_of_bending_the_sheet_alone_eV": 2.79}, "path": {"about": "From above to below, in r²SCAN+rVV10, without the finer mesh. Energies count from the landing from above, and the images' include the smearing's entropy.", "steps": [{"minimum_eV": 0.0, "height_A": 1.18, "nearest_neighbours_A": {"Mo": [2.48, 2.56, 2.56]}}, {"hop": "not climbed, as it looked far lower than the highest"}, {"minimum_eV": 1.47, "height_A": 0.83, "nearest_neighbours_A": {"Mo": [2.53, 2.66, 2.76], "Te": [2.57, 2.79]}}, {"hop": "climbed", "top_eV": 3.4, "images_height_A": [0.83, 0.31, -0.15, -0.59, -1.0, -1.67, -2.36, -3.16, -3.74], "images_eV": [1.47, 1.47, 1.7, 2.34, 2.59, 3.16, 3.4, 2.52, 1.64], "images_cell_moment_muB": [1.0, 1.0, 1.0, 1.0, 1.0, 1.0, 1.0, 1.0, 1.0]}, {"minimum_eV": 1.64, "height_A": -3.74, "nearest_neighbours_A": {"Te": [2.9, 2.9, 2.92]}}], "crosses_this_far_from_the_axis_A": 1.9, "higher_paths_tops_eV": [4.19]}, "structures": {"about": "Cartesian positions in Å, from r²SCAN+rVV10, of the guest and of 24 of the sheet's atoms about its way.", "cell": [[15.928, 3.065, 0.0], [-10.619, 12.261, 0.0], [0.0, 0.0, 18.0]], "empty": ["Mo -1.62 0.94 -0.09", "Te 0.00 0.00 -2.02", "Mo -3.53 4.06 0.01", "Te -1.71 2.95 1.76", "Te -1.78 3.03 -1.82", "Mo 3.49 -2.02 -0.03", "Mo 1.62 0.93 -0.09", "Te 3.41 0.00 1.76", "Te 3.51 0.03 -1.82", "Mo 0.00 4.03 -0.03", "Te 1.71 2.94 1.76", "Te 1.78 3.02 -1.81", "Te -5.26 -3.04 1.79", "Mo -3.49 -2.02 -0.03", "Te -1.70 -2.95 1.76", "Te -1.73 -3.06 -1.82", "Mo -5.28 1.03 0.02", "Te -3.40 0.01 1.76", "Te -3.51 0.03 -1.81", "Te -5.29 3.06 1.82", "Te -5.32 3.07 -1.76", "Mo -0.01 -1.87 -0.09", "Te 1.69 -2.94 1.76", "Te 1.72 -3.06 -1.81"], "landing_from_above": ["Ga -0.09 0.05 1.21", "Mo -1.93 1.12 -0.06", "Te -0.01 0.00 -1.72", "Mo -3.51 4.11 0.00", "Te -1.78 3.06 1.82", "Te -1.79 3.12 -1.86", "Mo 3.49 -2.01 -0.02", "Mo 1.92 1.02 -0.06", "Te 3.52 -0.02 1.83", "Te 3.59 -0.02 -1.88", "Mo -0.02 4.03 -0.01", "Te 1.75 3.02 1.79", "Te 1.78 3.08 -1.83", "Te -5.29 -3.05 1.77", "Mo -3.50 -2.00 -0.01", "Te -1.73 -3.03 1.79", "Te -1.78 -3.09 -1.83", "Mo -5.32 0.99 0.00", "Te -3.54 0.01 1.82", "Te -3.60 -0.01 -1.86", "Te -5.30 3.06 1.77", "Te -5.32 3.07 -1.77", "Mo 0.07 -2.17 -0.06", "Te 1.78 -3.04 1.82", "Te 1.81 -3.10 -1.87"], "landing_from_below": ["Ga -1.82 1.02 -3.87", "Mo -1.69 1.07 -0.19", "Te 0.04 -0.05 -1.93", "Mo -3.53 4.08 -0.01", "Te -1.71 2.98 1.74", "Te -1.78 3.16 -1.88", "Mo 3.49 -2.02 -0.01", "Mo 1.68 1.00 -0.09", "Te 3.41 0.01 1.77", "Te 3.54 0.02 -1.81", "Mo 0.02 4.05 -0.04", "Te 1.71 2.97 1.78", "Te 1.80 3.06 -1.84", "Te -5.28 -3.05 1.80", "Mo -3.50 -2.07 -0.02", "Te -1.70 -2.99 1.76", "Te -1.77 -3.11 -1.85", "Mo -5.30 1.04 0.00", "Te -3.39 0.03 1.69", "Te -3.59 -0.03 -1.83", "Te -5.28 3.06 1.81", "Te -5.33 3.08 -1.78", "Mo 0.02 -2.04 -0.13", "Te 1.71 -2.98 1.78", "Te 1.78 -3.10 -1.85"], "top_of_the_path": ["Ga -1.90 0.76 -2.57", "Mo -1.03 0.98 -0.08", "Te 0.38 -0.18 -2.32", "Mo -3.60 4.09 0.00", "Te -1.69 2.95 1.71", "Te -1.75 3.20 -1.80", "Mo 3.51 -2.02 0.01", "Mo 1.57 1.07 -0.08", "Te 3.37 0.04 1.77", "Te 3.59 0.06 -1.73", "Mo 0.08 4.11 0.00", "Te 1.71 2.98 1.84", "Te 1.84 3.11 -1.81", "Te -5.23 -3.02 1.77", "Mo -3.56 -2.10 -0.18", "Te -1.73 -2.90 1.66", "Te -1.77 -3.12 -1.94", "Mo -5.37 1.04 -0.07", "Te -3.25 0.06 1.42", "Te -4.13 -0.26 -2.22", "Te -5.28 3.00 1.82", "Te -5.36 3.10 -1.81", "Mo -0.05 -1.91 -0.23", "Te 1.62 -2.93 1.70", "Te 1.81 -3.14 -1.81"]}, "run_times": ["relaxation with r²SCAN+rVV10 in our DFT code (3 atoms): 9 s on 8 vCPUs (AMD EPYC).", "starting structures, relaxed by the learned potential PET-MAD-S 1.6 (62 atoms): 33 s on 4 vCPUs (AMD EPYC).", "r²SCAN+rVV10 relaxations in our DFT code, with searches for lower electronic states, 26 runs (62 to 63 atoms): 121 to 793 s each on 16 vCPUs (AMD EPYC, AMD EPYC 9755, Intel Xeon).", "a search for resting places and paths, by the learned potential PET-MAD-S 1.6 (63 atoms): 465 s on 8 vCPUs (AMD EPYC).", "r²SCAN+rVV10 climbing elastic band in our DFT code, with a search for lower electronic states at its top, 2 runs (63 atoms): 1,929 to 4,386 s each on 16 vCPUs (AMD EPYC).", "single points in our DFT code, with searches for lower electronic states, by r²SCAN+rVV10, rev-vdW-DF2, RPBE, 5 runs (1 to 63 atoms): 396 to 1,267 s each on 16 vCPUs (AMD EPYC, AMD EPYC 9755, Intel Xeon, Intel Xeon 6975P-C).", "HSE06+rVV10 single point in our DFT code, started from r²SCAN+rVV10's, with searches for lower electronic states, 3 runs (63 atoms): 48 to 88 s each on one H100.", "single points in our DFT code, with searches for lower electronic states, by r²SCAN+rVV10 (62 atoms): 568 s on 16 vCPUs (AMD EPYC 9755).", "HSE06+rVV10 single point in our DFT code, started from r²SCAN+rVV10's, with searches for lower electronic states, 2 runs (1 to 62 atoms): 32 to 49 s each on one H200.", "r²SCAN+rVV10 relaxation of the solid metal in our DFT code (4 atoms): 25 s on 8 vCPUs (AMD EPYC)."]}